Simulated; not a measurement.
{"formula": "ZrCoSb", "space_group": "F-43m", "property": "band gap", "method": {"name": "HSE06, without phonons or spin–orbit coupling, but for the values that name the coupling", "program": "dft", "known_error": "In our tests on eight compounds of Cr, Fe, Co or Ni without moments, HSE06's gap was always wider than the measured one, by 0.5 to 2.3 eV, about as much as it lay above plain r²SCAN's."}, "notes": ["HSE06's band edges were sought on its k-mesh, at points where the ground state's bands lie at or near their edges, and where its own levels pointed to a narrower gap. So a place that symmetry doesn't fix is usually taken from those bands, and is only rough.", "The change that spin–orbit coupling makes to the gap is from HSE06 made self-consistent with it.", "Coordinates of k are in the reciprocal axes of the conventional cell."], "values": {"band_gap_eV": 1.57, "gap_type": "indirect", "valence_top_at": "Γ", "conduction_bottom_at": "X", "least_direct_gap_eV": 2.52, "least_direct_gap_at": "near k = (1, 0.08, 0)", "band_gap_with_spin_orbit_eV": 1.55, "least_direct_gap_with_spin_orbit_eV": 2.41}, "structure": {"cell": {"a": 6.065}, "sites": [["Zr", "4a", 0, 0, 0], ["Co", "4c", 0.25, 0.25, 0.25], ["Sb", "4b", 0.5, 0.5, 0.5]], "relaxed_in": "r²SCAN", "starting_structure": "a calculated one from the Open Quantum Materials Database"}, "ground_state": {"method": "r²SCAN", "program": "dft", "energy_above_hull_meV_per_atom": 0, "band_gap_eV": 1.22, "band_gap_with_spin_orbit_eV": 1.22, "magnetic_order": "none"}, "run_times": {"this_property": ["HSE06 single point with band energies, 2 runs (3 atoms): 8 s (4×4×4 k-mesh, bands at 1 k-point) and 11 s (7×7×7 k-mesh, bands at 4 k-points) on 16 vCPUs (AMD EPYC).", "HSE06+SOC single point with band energies (3 atoms, 4×4×4 k-mesh, bands at 1 k-point): 33 s on 16 vCPUs (AMD EPYC).", "Together these used 14 vCPU-minutes."]}}